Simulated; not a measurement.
{"series": "Os adatoms on faces of Ag", "what_changes": "the face", "about": "These values are gathered from the members' own records, and the series may have further members that aren't given here. A pair of members is compared in the methods that have both. The methods disagree on it if two put it in opposite orders, each by more than any stated margin, and it's otherwise too close to tell if one is within that margin. Signs are counted likewise. A percentage is null where the mean size is within the margin. Agreement between methods doesn't show that they're right.", "quantities": [{"quantity": "barrier for hopping, in the easiest direction, in eV", "methods_and_checks": ["Plane-wave PAW in the DFT code. Sites and paths were searched on a learned potential that was corrected to each member's first method, and were converged in every semilocal one, while any hybrid's values are single points. A barrier for hopping is the highest saddle on the lowest route that was found from the adatom's lowest site to a copy of it, less that site's energy. On flat faces, mostly of metals, r²SCAN+rVV10's barriers have a median error of 26% against 87 measurements, which misses our mark of 20%."], "members": [{"member": "Ag(100)", "r²SCAN+rVV10": 0.909, "PBEsol": 1.198, "RPBE": 0.922}, {"member": "Ag(111)", "r²SCAN+rVV10": 0.055, "PBEsol": 0.036, "RPBE": 0.033}], "agreement": {"margin": 0.02, "all methods": {"on_each_member's_sign": {"agree": 2, "disagree": 0}, "on_each_pair's_order": {"agree": 1, "disagree": 0}}, "PBEsol against r²SCAN+rVV10": {"on_each_member's_sign": {"agree": 2, "disagree": 0}, "on_each_pair's_order": {"agree": 1, "disagree": 0}, "mean_difference": 0.135, "mean_absolute_difference_as_percent_of_the_mean_size": 32.0, "mean_absolute_difference_in_changes_between_members_as_percent_of_their_mean_size": 36.1}, "RPBE against r²SCAN+rVV10": {"on_each_member's_sign": {"agree": 2, "disagree": 0}, "on_each_pair's_order": {"agree": 1, "disagree": 0}, "mean_difference": -0.0045, "mean_absolute_difference_as_percent_of_the_mean_size": 3.6, "mean_absolute_difference_in_changes_between_members_as_percent_of_their_mean_size": 4.1}}}, {"quantity": "barrier for exchange with a surface atom, in eV", "methods_and_checks": ["Plane-wave PAW in the DFT code. Sites and paths were searched on a learned potential that was corrected to each member's first method, and were converged in every semilocal one, while any hybrid's values are single points. In an exchange the adatom takes a surface atom's place, and that atom becomes the adatom. On flat faces, mostly of metals, r²SCAN+rVV10's barriers have a median error of 26% against 87 measurements, which misses our mark of 20%."], "members": [{"member": "Ag(100)", "r²SCAN+rVV10": 0.352, "PBEsol": 0.378, "RPBE": 0.21}, {"member": "Ag(110)", "note": "Its own record lists a doubt, and the adatom is only metastable on the surface. A rearranged structure has an adsorption energy of -4.40 eV in r²SCAN+rVV10.", "r²SCAN+rVV10": 0.331, "PBEsol": 0.265, "RPBE": 0.221}], "agreement": {"margin": 0.02, "all methods": {"on_each_member's_sign": {"agree": 2, "disagree": 0}, "on_each_pair's_order": {"agree": 0, "disagree": 0, "too_close_to_tell": 1}}, "PBEsol against r²SCAN+rVV10": {"on_each_member's_sign": {"agree": 2, "disagree": 0}, "on_each_pair's_order": {"agree": 1, "disagree": 0}, "mean_difference": -0.02, "mean_absolute_difference_as_percent_of_the_mean_size": 13.5, "mean_absolute_difference_in_changes_between_members_as_percent_of_their_mean_size": 438.1}, "RPBE against r²SCAN+rVV10": {"on_each_member's_sign": {"agree": 2, "disagree": 0}, "on_each_pair's_order": {"agree": 0, "disagree": 0, "too_close_to_tell": 1}, "mean_difference": -0.126, "mean_absolute_difference_as_percent_of_the_mean_size": 36.9, "mean_absolute_difference_in_changes_between_members_as_percent_of_their_mean_size": 152.4}}}, {"quantity": "adsorption energy, in eV", "methods_and_checks": ["Plane-wave PAW in the DFT code. Sites and paths were searched on a learned potential that was corrected to each member's first method, and were converged in every semilocal one, while any hybrid's values are single points. An adsorption energy is from the clean slab and the free atom, and is negative where the atom binds. Against 26 measured adsorption energies of metal atoms, nearly all on metals, r²SCAN+rVV10's median error is 26% (0.53 eV; always guessing the measured median gives 15%), and it binds too strongly in 21. That misses our mark of 10%."], "members": [{"member": "Ag(100)", "r²SCAN+rVV10": -3.407, "PBEsol": -3.981, "RPBE": -2.654}, {"member": "Ag(110)", "note": "Its own record lists a doubt, and the adatom is only metastable on the surface. A rearranged structure has an adsorption energy of -4.40 eV in r²SCAN+rVV10.", "r²SCAN+rVV10": -4.006, "PBEsol": -4.523, "RPBE": -3.069}, {"member": "Ag(111)", "r²SCAN+rVV10": -2.938, "PBEsol": -3.294, "RPBE": -2.142}], "agreement": {"margin": 0.02, "all methods": {"on_each_member's_sign": {"agree": 3, "disagree": 0}, "on_each_pair's_order": {"agree": 3, "disagree": 0}}, "PBEsol against r²SCAN+rVV10": {"on_each_member's_sign": {"agree": 3, "disagree": 0}, "on_each_pair's_order": {"agree": 3, "disagree": 0}, "mean_difference": -0.482, "mean_absolute_difference_as_percent_of_the_mean_size": 14.0, "mean_absolute_difference_in_changes_between_members_as_percent_of_their_mean_size": 20.4}, "RPBE against r²SCAN+rVV10": {"on_each_member's_sign": {"agree": 3, "disagree": 0}, "on_each_pair's_order": {"agree": 3, "disagree": 0}, "mean_difference": 0.829, "mean_absolute_difference_as_percent_of_the_mean_size": 24.0, "mean_absolute_difference_in_changes_between_members_as_percent_of_their_mean_size": 17.2}}}]}